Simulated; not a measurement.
{"formula": "CaSbF5", "space_group": "Cc", "property": "dielectric response", "method": {"name": "r²SCAN perturbation theory, at 0 K", "program": "dft", "known_error": "In our tests against measurements, in r²SCAN, electronic permittivities of main-group and closed-shell compounds were typically 4% too high (65 crystals), and static ones under 20 were 4% off (85, mostly measured at room temperature)."}, "notes": ["The indices and the reflectance, at normal incidence, hold well below the gap and above the vibrations, and the polarisability is by Clausius and Mossotti's relation. A single permittivity is a mean over directions, and the single index and the reflectance follow from the mean electronic permittivity. The principal indices are listed lowest first, and the birefringence is their spread.", "Tensors have x along a and y in the plane of a and b, and a Born tensor is that of the atom at its site's listed position, with a row for each direction of the field. An element's sites are numbered in the structure's order.", "The listed frequencies are harmonic, at Γ and transverse, with each degenerate set given once. Stability away from Γ wasn't calculated.", "The static permittivity is for a cell that keeps its shape, so it leaves out any part from a piezoelectric strain.", "The values leave out spin–orbit coupling.", "The remaining notes are on the crystal's structure and ground state.", "The gap of a halide in r²SCAN is typically 25 to 35% too narrow, by our tests."], "structure": {"cell": {"a": 8.474, "b": 6.853, "c": 8.443, "beta": 108.54}, "sites": [["Ca", "4a", 0, 0.004, 0], ["Sb", "4a", 0.013, 0.4553, 0.7748], ["F", "4a", 0.0238, 0.1218, 0.7555], ["F", "4a", 0.2315, 0.4982, 0.9798], ["F", "4a", 0.2614, 0.0775, 0.1513], ["F", "4a", 0.4438, 0.1604, 0.4586], ["F", "4a", 0.4496, 0.2149, 0.8578]], "relaxed_in": "r²SCAN", "starting_structure": "a calculated one from the Materials Project"}, "values": {"static_permittivity": 7.32, "electronic_permittivity": 2.34, "ionic_permittivity": 4.98, "refractive_index": 1.53, "principal_refractive_indices": [1.494, 1.544, 1.554], "birefringence": 0.06, "reflectance_below_the_gap": 0.044, "electronic_polarisability_Å3_per_formula_unit": 8.58, "static_permittivity_tensor": [[5.98, 0, 0.91], [0, 9.47, 0], [0.91, 0, 6.52]], "electronic_permittivity_tensor": [[2.3, 0, 0.09], [0, 2.38, 0], [0.09, 0, 2.35]], "born_charges_e": [{"site": "Ca", "mean": 2.54, "tensor": [[2.55, 0.22, 0.08], [0.24, 2.62, -0.3], [0.25, -0.16, 2.43]]}, {"site": "Sb", "mean": 3.58, "tensor": [[3.4, 0.04, 0.56], [-0.11, 3.62, 0.14], [0.45, 0.18, 3.74]]}, {"site": "F1", "mean": -1.29, "tensor": [[-0.7, 0.09, 0.19], [-0.06, -2.01, 0], [0.17, -0.12, -1.18]]}, {"site": "F2", "mean": -1.24, "tensor": [[-1.63, -0.14, -0.73], [-0.08, -0.58, -0.11], [-0.65, -0.17, -1.5]]}, {"site": "F3", "mean": -1.23, "tensor": [[-2.04, 0.05, -0.72], [0.02, -0.6, 0.02], [-0.89, 0.03, -1.06]]}, {"site": "F4", "mean": -1.15, "tensor": [[-0.83, 0.19, 0.41], [0.17, -1.11, -0.18], [0.49, -0.21, -1.52]]}, {"site": "F5", "mean": -1.21, "tensor": [[-0.76, 0.42, 0.21], [0.5, -1.95, -0.63], [0.18, -0.46, -0.92]]}], "infrared_active_frequencies_cm-1": [65, 66, 68, 79, 81, 92, 105, 114, 117, 124, 134, 165, 172, 184, 191, 196, 204, 207, 214, 229, 244, 247, 248, 256, 268, 280, 298, 304, 324, 348, 363, 380, 396, 415, 427, 435, 462, 508, 540], "permittivity_that_each_adds": [0.0, 0.0, 0.07, 0.02, 0.0, 0.26, 0.12, 0.16, 0.08, 0.0, 0.07, 0.05, 0.13, 0.06, 0.01, 0.31, 0.07, 0.27, 1.16, 0.01, 0.19, 0.2, 0.08, 0.03, 0.12, 0.24, 0.01, 0.21, 0.0, 0.0, 0.53, 0.13, 0.02, 0.11, 0.04, 0.12, 0.01, 0.08, 0.0], "other_optical_frequencies_cm-1": [], "highest_polar_longitudinal_frequency_cm-1": 557}, "ground_state": {"method": "r²SCAN", "program": "dft", "energy_above_hull_meV_per_atom": 61, "magnetic_order": "none"}, "notes_on_the_results": {"notes": ["Of the 4.98 that the ions add to the mean permittivity, 1.16 comes from the vibration at 214 cm⁻¹ (kinetic energy 76% F and 19% Sb) and 0.53 from that at 363 cm⁻¹ (85% F and 13% Ca). The lowest vibration that adds 0.1 or more is at 92 cm⁻¹ (80% F and 17% Sb), and adds 0.26. The polar vibrations' mean frequency, weighted by what each adds and taken over inverse squares, is 190 cm⁻¹. That leaves out those under 92 cm⁻¹, which together add only 0.10.", "The lowest optical vibration's kinetic energy is 71% F and 27% Sb, and the highest one's 85% F and 13% Sb.", "The remaining notes are on the crystal's structure and ground state.", "The crystal's relaxation began in space group P1 with 14 atoms in the primitive cell, and ended within 0.03 Å of the higher symmetry of space group Cc.", "Another structure of this formula, one from the Materials Project in space group Cmcm, lies 51 meV per atom below the crystal."]}, "run_times": {"this_property": ["r²SCAN DFPT Γ-point phonons, permittivity and Born charges with their ground state (14 atoms, 48 k-points): 13 min on 16 vCPUs (AMD EPYC)."]}}